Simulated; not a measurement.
{"material": "amorphous Ge₄₂Se₅₈", "family": "selector and phase-change alloys", "design": {"base": "Se", "second": "Ge", "second_percent": 42, "third": null, "third_percent": 0, "fourth": null, "fourth_percent": 0}, "nominal_atomic_percent": {"Ge": 42.0, "Se": 58.0}, "method": "One cell of this glass, which learned potentials quenched from the melt and DFT then relaxed. One cell's values scatter about the glass's. The melts were cooled under a load, which was chosen to bring six trial glasses near their measured densities. So fast a quench leaves more disorder than a real glass has, and the composition may really crystallise or unmix. VASP then calculated the cells in r²SCAN+rVV10 at one k-point, without spin. A cell counts as relaxed if no force is over 0.15 eV/Å. A learned potential proposes how the ions follow a strain or a field, and directions in which it slides are pinned. That can leave one cell's modulus a fifth too high. The moduli are Voigt's averages, an upper bound. Neighbours are counted within 0.4 Å of the sum of their covalent radii but not across four-membered rings, and their means are over the atoms. The mean bond length averages each kind of bond's median. The formation energy is from the elements' crystals and molecules, whose runs had their own cutoff and k-meshes, with no correction. The electrons' responses are plain r²SCAN's. The spectrum is of independent electrons on a finer mesh, with the empty bands raised by HSE06's shift. Tauc's line is fitted where α is 100,000 to 400,000 per cm. The index is at 1550 nm, from that spectrum alone. The index leaves out the defects' absorption, below the Tauc gap or under 0.25 eV in r²SCAN. A nearly gapless cell's index can be a fifth from the others'.", "check_against_measurements": {"summary": "Against measurements on chalcogenide films and glasses, this method's mean error, and its root-mean-square error in a change, were: density 3% low and 4% (32 cases, and 1 with no value); Young's modulus 14% low and 20% (32 cases); index 7% high and 11% (18 cases); dielectric constant κ 4% high and 24% (8 cases, and 2 with no value); Tauc gap 22% low and 29% (27 cases). Over amorphous materials of all sorts, they were 1% high and 2% for 50 bond lengths, and 1% high and 13% for 53 coordination numbers. Between like materials the Tauc gap did no better than predicting no change. There were too few cases to judge dielectric constant κ. No formation energy or thermal conductivity was compared.", "properties": {"density": {"bar": "met", "least_change_taken_as_resolved": "10%"}, "Young's modulus": {"bar": "missed, with an error in a change of 20%, against a bar of 13% and 44% for predicting no change", "least_change_taken_as_resolved": "22%"}, "refractive index": {"bar": "missed, with an error in a change of 11%, against a bar of 3.5% and 22% for predicting no change", "least_change_taken_as_resolved": "13%"}, "mean bond length": {"bar": "missed, with an error in a change of 2.7% among films, against a bar of 2% and 22% for predicting no change", "least_change_taken_as_resolved": "4%"}, "mean coordination number": {"bar": "missed, with an error in a change of 13% (15% among films), against a bar of 10% and 69% for predicting no change", "least_change_taken_as_resolved": "17%"}}, "failed": {"Tauc gap, between like materials": "an error in a change of 29%, against a bar of 9% and 24% for predicting no change"}}, "atoms_in_the_cell": {"Ge": 42, "Se": 58}, "density_g_per_cm3": 4.55, "youngs_modulus_gpa": 20.137, "mean_coordination": 2.82, "mean_bond_length_angstrom": 2.446, "formation_energy_ev_per_atom": -0.173, "static_dielectric_constant": 13.755, "refractive_index": 2.892, "tauc_gap_ev": 1.282, "bulk_modulus_gpa": 13.632, "shear_modulus_gpa": 8.03, "electronic_dielectric_constant": 7.802, "hse06_gap_between_levels_at_gamma_ev": 1.329, "failures": [], "structure_from_the_learned_potential": {"cubic_cell_side_angstrom": 13.963, "positions_angstrom": {"Ge": [[11.677, 13.269, 5.639], [10.79, 9.194, 13.392], [1.45, 6.093, 2.693], [3.317, 0.057, 0.749], [9.473, 6.331, 0.074], [13.886, 1.611, 0.208], [10.921, 9.462, 5.109], [12.339, 1.97, 7.97], [3.391, 5.053, 5.557], [0.249, 9.772, 7.851], [1.472, 8.838, 11.332], [13.881, 7.976, 5.961], [6.224, 6.413, 8.704], [3.005, 12.665, 4.14], [10.614, 1.816, 3.245], [5.544, 10.165, 4.293], [6.552, 4.567, 13.65], [12.029, 5.041, 2.35], [11.739, 5.13, 9.329], [0.267, 12.305, 8.011], [5.605, 2.948, 7.637], [8.236, 8.17, 6.748], [13.23, 2.555, 11.119], [6.084, 13.554, 8.047], [0.656, 3.678, 7.746], [7.577, 12.617, 10.913], [8.026, 1.275, 1.28], [4.692, 7.402, 12.084], [3.926, 5.328, 9.146], [8.464, 11.385, 6.969], [0.331, 0.071, 11.263], [3.081, 9.868, 1.738], [6.765, 1.878, 11.018], [12.665, 10.98, 10.86], [8.66, 5.439, 2.381], [3.565, 11.521, 9.594], [9.094, 9.082, 2.747], [6.22, 12.057, 1.517], [2.161, 2.723, 2.773], [8.882, 12.605, 3.719], [12.93, 8.877, 2.302], [6.177, 9.743, 9.343]], "Se": [[5.684, 9.763, 1.707], [2.18, 1.479, 13.206], [6.731, 7.485, 10.833], [5.596, 12.675, 3.761], [5.233, 3.011, 12.462], [12.68, 13.841, 13.235], [12.453, 13.062, 9.602], [0.224, 4.571, 10.071], [8.629, 9.692, 8.806], [3.395, 6.754, 3.932], [11.502, 7.643, 6.572], [13.153, 3.657, 13.265], [8.524, 12.342, 1.194], [11.04, 11.319, 6.905], [8.534, 0.7, 11.978], [2.02, 12.304, 1.793], [2.305, 2.984, 5.149], [12.101, 10.531, 0.878], [5.645, 8.252, 7.29], [13.4, 9.959, 4.363], [8.277, 1.11, 3.829], [5.37, 6.554, 0.221], [0.041, 13.53, 5.969], [12.266, 4.337, 6.986], [11.12, 7.459, 2.748], [2.261, 4.463, 1.2], [10.56, 1.207, 6.483], [2.202, 13.407, 8.712], [6.902, 3.865, 1.943], [5.554, 1.04, 6.302], [12.607, 9.086, 9.499], [4.14, 1.45, 2.471], [8.545, 8.605, 0.069], [11.014, 2.749, 10.039], [0.736, 7.782, 1.168], [11.344, 12.92, 3.338], [5.708, 4.738, 6.038], [8.401, 13.385, 8.57], [3.668, 2.97, 8.99], [10.161, 4.408, 3.923], [8.439, 6.005, 7.944], [2.31, 6.064, 7.458], [5.153, 13.049, 13.601], [7.631, 7.248, 3.522], [11.523, 6.963, 12.924], [3.013, 10.145, 4.362], [2.396, 9.4, 8.959], [5.131, 11.534, 7.389], [3.008, 5.952, 11.221], [10.246, 2.063, 0.835], [7.491, 3.118, 9.106], [10.474, 10.938, 11.821], [13.707, 5.419, 4.136], [0.703, 11.121, 12.074], [5.31, 0.023, 10.319], [8.553, 4.849, 12.439], [0.092, 1.555, 2.587], [3.685, 9.479, 12.467]]}}, "structure_relaxed_by_dft": {"cubic_cell_side_angstrom": 14.069, "positions_angstrom": {"Ge": [[11.556, 13.153, 5.645], [10.899, 9.302, 13.399], [1.521, 6.134, 2.491], [3.169, 13.912, 0.895], [9.572, 6.458, 0.04], [13.972, 1.583, 0.067], [10.329, 9.215, 5.52], [12.324, 1.75, 7.938], [3.199, 5.152, 5.549], [0.387, 9.833, 7.749], [1.696, 8.889, 11.292], [0.096, 8.115, 5.724], [6.588, 6.127, 8.721], [2.999, 13.056, 4.391], [10.744, 1.802, 3.318], [5.679, 10.499, 4.666], [6.637, 4.711, 13.765], [12.169, 5.156, 2.141], [11.905, 5.082, 8.999], [0.269, 12.362, 7.91], [5.479, 3.079, 7.784], [8.594, 8.293, 7.233], [13.324, 2.541, 11.016], [6.171, 13.742, 8.348], [0.774, 3.538, 7.747], [7.46, 12.927, 11.384], [8.024, 1.34, 1.271], [4.739, 7.417, 12.15], [3.862, 5.78, 9.103], [8.445, 11.552, 7.313], [0.368, 0.058, 11.227], [2.495, 9.901, 2.884], [6.75, 2.086, 11.114], [12.911, 10.985, 10.826], [8.833, 5.558, 2.354], [3.53, 11.733, 9.632], [9.422, 9.222, 2.856], [6.05, 11.971, 1.68], [2.126, 2.737, 2.679], [8.733, 12.775, 3.754], [13.193, 8.911, 2.087], [6.119, 9.535, 9.479]], "Se": [[5.429, 9.774, 2.181], [2.185, 1.245, 13.324], [6.802, 7.497, 10.924], [5.571, 12.946, 3.832], [5.251, 3.218, 12.573], [12.755, 13.941, 13.138], [12.613, 13.068, 9.579], [0.243, 4.565, 10.012], [8.652, 9.851, 9.165], [3.335, 6.892, 3.903], [11.847, 7.575, 6.402], [13.357, 3.644, 13.19], [8.337, 12.414, 1.25], [11.006, 11.207, 7.006], [8.523, 0.972, 12.16], [1.782, 12.413, 2.153], [2.26, 3.008, 5.059], [12.337, 10.585, 0.698], [6.095, 8.203, 7.268], [14.066, 10.072, 3.951], [8.331, 1.215, 3.835], [5.498, 6.714, 0.228], [13.895, 13.508, 5.852], [12.502, 4.002, 6.767], [11.401, 7.588, 2.818], [2.491, 4.462, 1.128], [10.397, 0.918, 6.591], [2.223, 13.508, 8.451], [7.042, 4.001, 1.954], [5.644, 1.084, 6.55], [12.847, 9.105, 9.42], [4.076, 1.39, 2.461], [8.688, 8.741, 0.086], [11.069, 2.782, 9.965], [0.793, 7.71, 0.862], [11.21, 12.793, 3.354], [5.533, 4.802, 6.09], [8.461, 13.481, 8.993], [3.65, 3.263, 9.195], [10.388, 4.452, 3.806], [9.029, 6.137, 8.046], [1.805, 5.92, 7.342], [4.954, 12.884, 13.831], [7.902, 7.356, 3.561], [11.605, 7.067, 12.957], [3.16, 10.59, 5.19], [2.575, 9.514, 8.852], [5.274, 11.721, 7.631], [3.012, 5.986, 11.407], [10.351, 1.878, 0.889], [7.511, 3.174, 9.12], [10.71, 11.032, 11.798], [13.885, 5.44, 3.926], [0.867, 11.22, 11.999], [5.262, 0.211, 10.549], [8.647, 4.932, 12.547], [14.044, 1.7, 2.458], [3.828, 9.548, 12.459]]}}, "run_times": ["melt and quench on a learned NEP in LAMMPS, and an anneal on PET-MAD-S 1.6, 6 runs (100 atoms): 879 to 1,271 s each on 4 vCPUs (AMD EPYC).", "r²SCAN+rVV10 relaxation in VASP, 6 runs (100 atoms): 599 to 1,491 s each on 16 vCPUs (AMD EPYC, Intel Xeon).", "r²SCAN response to a field in VASP, 4 runs (100 atoms): 952 to 1,137 s each on 16 vCPUs (Intel Xeon).", "r²SCAN+rVV10 force constants in VASP, 4 runs (100 atoms): 426 to 960 s each on 16 vCPUs (AMD EPYC, Intel Xeon).", "r²SCAN+rVV10 elastic constants in VASP, 6 runs (100 atoms): 595 to 1,159 s each on 16 vCPUs (AMD EPYC, Intel Xeon).", "HSE06 levels in VASP, 4 runs (100 atoms): 144 to 221 s each on 16 vCPUs (AMD EPYC, Intel Xeon).", "r²SCAN optical spectrum in VASP, 4 runs (100 atoms): 330 to 411 s each on 16 vCPUs (Intel Xeon)."]}